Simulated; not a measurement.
{"formula": "BaSr5Ca6", "space_group": "C2/m", "property": "magnetic ground state among collinear orders", "method": {"name": "r²SCAN", "program": "dft", "known_error": "On metals with no moment on V to Ni or in an f shell in our tests, it told rightly whether a magnet has a net moment or is an antiferromagnet in 4 of 7, gave moments to 7 of 18 that have no magnetic order, and made weak magnets' moments several times too large. Its competing phases and elements may have used any of our builds. Put on one zero, their energies agreed within 0.13 meV per atom in nine of ten, but about one magnetic run in fifty ended in another state."}, "notes": ["The moments are spins alone, and a site's is that within a sphere whose radius is about 0.4 of its atom's shortest bond.", "A label such as Sr2 counts that element's sites, in the structure's order."], "caution": "Some of these results are doubtful; see the notes after them.", "values": {"magnetic_order": "antiferromagnetic", "kind_of_order_is_decided_in_this_method": true, "net_moment_μB_per_formula_unit": 0.0}, "structure": {"cell": {"a": 7.151, "b": 12.395, "c": 13.887, "beta": 99.94}, "sites": [["Ba", "2a", 0, 0, 0], ["Sr", "2d", 0, 0.5, 0.5], ["Sr", "4g", 0, 0.3334, 0], ["Sr", "4h", 0, 0.1668, 0.5], ["Ca", "4i", 0.2522, 0, 0.7487], ["Ca", "8j", 0.2484, 0.3321, 0.7487]], "relaxed_in": "r²SCAN", "starting_structure": "a calculated one from the Alexandria database"}, "ground_state": {"method": "r²SCAN", "program": "dft", "energy_above_hull_meV_per_atom": 31}, "notes_on_the_results": {"notes": ["By their coarse meshes of k-points, the list's energies can be several meV off.", "Spins are parallel out to 12.39 Å, and opposed in all of the Ba–Sr2 pairs at 13.88 Å and in all of the Sr2–Sr2 pairs at 13.89 Å. The spins form alternating (001) layers, 13.7 Å apart. DFT often gives a metal weak moments that the real one lacks, so this one's may not be real.", "This is the lowest state found from 14 collinear starts. The list's distances and energies, per magnetic atom, are from rougher runs with fewer k-points, on the structure relaxed from parallel spins. With the two compared states relaxed and with the full k-points, this state lies 44 meV per magnetic atom below parallel spins. The list leaves out further states, from +16.1 up. The atoms that count as magnetic here are all of the Ba and 2/5 of the Sr."]}}